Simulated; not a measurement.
{"formula": "Ba2Ag2AsP", "space_group": "P-6m2", "property": "band gap", "method": {"name": "HSE06, without phonons or spin–orbit coupling, but for the values that name the coupling", "program": "dft", "known_error": "In our tests on 80 compounds of Cu or Ag, HSE06 missed the measured gap by 0.35 eV on average, and was usually too narrow."}, "values": {"band_gap_eV": 0.79, "gap_type": "indirect", "valence_top_at": "Γ", "conduction_bottom_at": "M", "least_direct_gap_eV": 0.9, "least_direct_gap_at": "Γ", "band_gap_with_spin_orbit_eV": 0.75}, "structure": {"cell": {"a": 4.548, "c": 8.881}, "sites": [["Ba", "2g", 0, 0, 0.2468], ["Ag", "1c", "1/3", "2/3", 0], ["Ag", "1f", "2/3", "1/3", 0.5], ["As", "1d", "1/3", "2/3", 0.5], ["P", "1e", "2/3", "1/3", 0]], "relaxed_in": "r²SCAN+rVV10", "starting_structure": "a calculated one from the Open Quantum Materials Database"}, "ground_state": {"method": "r²SCAN+rVV10", "program": "dft", "energy_above_hull_meV_per_atom": 4, "band_gap_eV": 0.45, "magnetic_order": "none"}, "notes_on_the_results": {"notes": ["The gap with spin–orbit coupling is HSE06's, less the 0.04 eV that the coupling takes from the gap in r²SCAN on this structure."]}, "run_times": {"this_property": ["HSE06 single point with band energies (6 atoms, 108 k-points, bands at 2 k-points): 25 s on 16 vCPUs (AMD EPYC).", "r²SCAN single point, 2 runs (6 atoms): 5 s (75 k-points) and 9 s (320 k-points) on 4 vCPUs (AMD EPYC).", "r²SCAN single point with band energies, 2 runs (6 atoms, 196 k-points): 13 s (bands at 8 k-points) and 26 s (bands at 76 k-points) on 4 vCPUs (AMD EPYC).", "r²SCAN+SOC single point with band energies (6 atoms, 108 k-points, with a search for the band edges over many further k-points): 17 s on 16 vCPUs (AMD EPYC).", "Together these used 15 vCPU-minutes.", "Of these, the runs added for a study of the band edges with spin–orbit coupling (methods run: r²SCAN, r²SCAN+SOC) used 8.1 vCPU-minutes.", "A calculation may also rest on runs that weren't added for it."]}}